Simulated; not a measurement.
{"material": "amorphous SiO₂/largely crystalline HfO₂ with an oxide layer of 75% Pr and 25% Sc", "family": "dipole layers between amorphous silica and largely crystalline hafnia", "design": {"dopant": "Pr", "codopant": "Sc", "share": 25}, "added_cations_1e14_per_cm2": {"Pr": 5.44, "Sc": 1.81}, "method": "Learned potentials made this structure. NEP89 quenched the two films, and PET-MAD relaxed them, and then, with every mass set to 25 u, melted the middle of the stack at 5000 K, held it at 3200 K for 4.5 ps, cooled it to 1400 K in 9 ps and then to 100 K, and relaxed it. r²SCAN in our DFT code at 500 eV (PAW, Γ point, dipole correction) then relaxed it for up to 12 steps, towards 0.12 eV/Å. Atoms tagged 0 stayed where the potentials put them, and those tagged 2 moved as one body. The undoped stacks' and crystalline oxides' values were calculated beforehand in our DFT code, with the same PAW files. A threshold shift is the vacuum step of a blank, which is the same stack with a layer of HfO₂, less this stack's. The learned potential is poor for open 4f shells, so it melted La in place of Pr, and only the DFT relaxation tells the two apart. There Pr is trivalent, with its 4f electrons held in the core, so their levels are left out of the gap.", "check_against_measurements": "This method missed its check: for six elements, differences between mean shifts were 0.32 V off, where 0.25 was allowed and predicting no change gives 0.44. That supports a large change's direction, and not its size. The other quantities are unchecked. No measured shift was compared for Pr. Measured with Sc alone, in other stacks: −0.05 V for a whole film of its oxide, with fixed charge taken out (Adachi et al., ECS Transactions 11(4), 157, 2007).", "limits": "There is no silicon channel, gate metal or fixed charge, and the layer was put at the interface by hand. The potentials have no explicit long-range electrostatics. PET-MAD's energies favour large dipoles more than r²SCAN's do, so it probably exaggerates differences between layers. The slab's free faces can set its gap. The melt's height is fixed by an assumed volume for each oxide, which the added thickness mostly repeats.", "note": "This is one small glass. Its step scatters from glass to glass by 0.6 to 1.2 V, depending on the layer, so only the mean of many is a prediction. A state's shares are as our DFT code divides it among the atoms, and another division would give other shares.", "caution": "Some of these results are doubtful; see the notes after them.", "zero_of_the_shifts": "The blank only adds HfO₂ to HfO₂, which should shift nothing, yet its vacuum step lies 0.26 ± 0.05 V from that of the stack with no layer, for an unknown cause. So the zero of these shifts is unsure by about that much, and those from the blank were mostly more negative than the measured ones.", "threshold_shift_of_all_cells_V": {"mean": -0.651, "standard_error": 0.072, "cells": 128, "mean_from_the_stack_with_no_layer": -0.387}, "r2SCAN": {"vacuum_step_hafnia_less_silica_eV": -0.729, "slab_gap_eV": 3.554, "highest_filled_state_shares": {"Si": 0.0, "O": 0.94, "Hf": 0.05, "Sc": 0.0, "Pr": 0.0}, "lowest_empty_state_shares": {"Si": 0.0, "O": 0.39, "Hf": 0.61, "Sc": 0.0, "Pr": 0.0}, "threshold_shift_V": -0.432, "largest_force_left_eV_per_angstrom": 0.777, "dopants": {"Pr": {"effective_coordination_number": 6.26, "oxygen_bond_angstrom": 2.464, "share_of_its_oxygens_on_Si": 0.32, "share_of_its_oxygens_on_Hf": 0.74}, "Sc": {"effective_coordination_number": 4.02, "oxygen_bond_angstrom": 2.006, "share_of_its_oxygens_on_Si": 0.38, "share_of_its_oxygens_on_Hf": 0.25}}, "Si_O_Si_bridges": 43, "oxygens_on_one_Si": 10, "O_O_bonds": 0}, "structure_from_the_learned_potentials": {"cell_angstrom": [10.5, 10.5, 30.0], "elements": "Si Si O O Si O Si O Si Si O O O O O O Si O O Si O O Si O O O O O Si O O O O Si O O Si Si O O Si O Si Si O O Si Si O O O O O O Si O O O O O O O Si O O Si O Si Si O O Si O O O O O O Hf O Hf O O O Hf O O O O O O O Hf O O Hf O O O Hf O Hf Hf Hf Hf O Hf O Hf Hf O Hf O O O O O Hf O O Hf Hf O O Hf Hf O O O O O O O O O Hf Hf O O O Hf O Hf Hf O Sc O O O Sc Pr O O O O O Pr O Pr O O Pr Pr Pr", "tags": "01010000111000011101111001001111111001100001110001010110001110011110111022211112211121111122122211112122122121122121211221212111121112221121111211111111111111111111", "positions_angstrom": [[4.026, 0.804, 6.336], [7.97, 3.252, 12.083], [7.85, 9.579, 5.49], [8.103, 6.406, 9.895], [6.425, 9.243, 6.247], [7.815, 1.216, 8.704], [9.622, 6.257, 6.165], [5.628, 2.714, 8.983], [4.579, 8.198, 11.468], [2.54, 2.057, 11.231], [1.932, 5.998, 11.909], [0.784, 2.546, 5.645], [5.471, 4.987, 5.696], [0.204, 5.222, 5.464], [9.85, 6.064, 7.784], [5.865, 8.616, 10.592], [7.166, 2.517, 9.401], [1.837, 9.886, 9.704], [6.724, 6.075, 7.757], [7.2, 5.362, 9.089], [10.473, 4.546, 10.063], [3.446, 4.461, 10.262], [0.084, 3.837, 11.55], [9.876, 7.841, 5.818], [8.093, 5.905, 5.655], [3.66, 9.546, 11.593], [2.8, 4.302, 5.584], [1.184, 4.244, 7.658], [8.439, 6.425, 11.462], [6.991, 2.513, 11.024], [1.676, 6.233, 9.253], [2.356, 1.894, 9.616], [7.526, 2.908, 13.564], [4.719, 4.078, 9.287], [5.83, 5.088, 9.905], [3.598, 0.368, 7.869], [8.024, 10.09, 8.613], [2.72, 5.921, 10.468], [7.012, 10.2, 12.415], [4.524, 2.376, 6.18], [1.084, 0.961, 5.948], [5.212, 10.276, 5.863], [9.383, 9.387, 6.06], [0.812, 7.124, 12.459], [10.338, 4.502, 13.007], [1.553, 3.214, 11.747], [1.238, 4.073, 6.046], [2.177, 0.593, 8.658], [4.113, 4.438, 7.837], [7.685, 7.688, 12.164], [6.049, 7.687, 5.849], [3.797, 7.109, 10.567], [2.629, 0.649, 5.467], [8.235, 9.49, 10.104], [7.237, 9.078, 11.332], [6.734, 9.429, 7.85], [9.28, 9.691, 7.665], [1.032, 0.646, 7.536], [2.85, 5.766, 15.448], [7.92, 3.893, 8.908], [1.216, 8.626, 11.991], [10.432, 10.447, 5.366], [4.257, 4.004, 6.279], [0.741, 6.897, 14.012], [7.95, 4.967, 12.063], [2.085, 9.769, 11.307], [1.766, 0.735, 11.99], [0.467, 5.274, 8.678], [8.758, 8.457, 16.478], [9.979, 6.792, 11.609], [7.886, 8.024, 17.849], [6.55, 6.152, 6.162], [5.54, 9.811, 23.822], [8.006, 8.392, 22.479], [2.991, 9.934, 23.935], [1.237, 2.828, 20.382], [4.785, 6.861, 19.81], [0.043, 1.026, 21.82], [4.133, 4.941, 19.908], [0.014, 9.962, 23.978], [9.842, 1.388, 23.625], [2.591, 1.099, 17.767], [0.266, 8.168, 21.93], [8.506, 2.815, 16.271], [9.609, 4.725, 23.492], [4.97, 7.833, 12.985], [6.417, 1.181, 17.971], [3.875, 2.871, 20.257], [0.642, 1.556, 15.826], [0.277, 4.887, 21.817], [3.102, 6.592, 23.862], [8.03, 4.54, 22.308], [5.92, 1.76, 19.861], [0.606, 3.051, 23.771], [8.475, 6.417, 23.953], [6.762, 9.996, 22.252], [3.993, 2.098, 11.829], [5.425, 8.877, 18.539], [5.381, 5.103, 21.771], [6.163, 7.785, 14.588], [5.57, 1.336, 22.016], [0.616, 4.692, 19.652], [4.245, 8.274, 23.373], [1.935, 3.047, 22.246], [3.912, 8.782, 19.818], [2.758, 8.301, 21.959], [1.647, 9.998, 22.328], [9.426, 4.046, 18.728], [4.297, 1.088, 23.626], [9.174, 0.991, 20.174], [2.234, 5.946, 19.973], [9.667, 8.067, 23.53], [0.415, 6.477, 23.834], [5.278, 8.639, 21.628], [2.836, 4.839, 22.018], [9.741, 9.626, 19.589], [5.823, 1.778, 24.634], [5.729, 6.964, 17.941], [2.758, 8.608, 18.101], [8.693, 2.997, 24.334], [6.971, 6.366, 22.435], [7.689, 4.589, 19.504], [8.081, 0.907, 22.904], [7.135, 5.502, 17.855], [4.365, 4.975, 23.527], [10.417, 3.041, 16.986], [7.679, 6.493, 20.473], [4.24, 5.388, 17.879], [7.326, 0.069, 20.38], [3.521, 3.052, 23.696], [1.969, 10.066, 20.3], [10.289, 6.544, 19.222], [6.232, 5.736, 14.73], [5.594, 6.804, 23.809], [2.775, 1.183, 22.104], [1.728, 6.502, 22.264], [7.318, 1.175, 16.235], [10.074, 1.503, 18.492], [6.053, 4.33, 24.313], [1.459, 4.14, 17.962], [2.652, 1.384, 19.665], [3.374, 0.312, 14.718], [8.938, 7.844, 19.524], [6.882, 2.845, 23.394], [5.682, 2.07, 15.491], [1.468, 4.942, 14.252], [8.75, 10.094, 16.412], [10.308, 8.076, 16.834], [6.268, 9.942, 15.236], [1.964, 1.523, 14.296], [8.409, 4.869, 14.792], [9.402, 2.725, 11.504], [5.888, 3.78, 19.375], [4.406, 0.324, 19.741], [8.124, 7.616, 15.252], [5.036, 7.698, 16.203], [1.826, 6.56, 17.211], [7.852, 2.556, 20.365], [4.565, 4.299, 15.703], [0.081, 4.648, 15.754], [2.728, 3.289, 14.458], [0.662, 10.189, 17.485], [4.421, 10.215, 16.776], [5.388, 1.011, 13.327]]}, "structure_after_r2SCAN": {"cell_angstrom": [10.5, 10.5, 30.0], "elements": "Si Si O O Si O Si O Si Si O O O O O O Si O O Si O O Si O O O O O Si O O O O Si O O Si Si O O Si O Si Si O O Si Si O O O O O O Si O O O O O O O Si O O Si O Si Si O O Si O O O O O O Hf O Hf O O O Hf O O O O O O O Hf O O Hf O O O Hf O Hf Hf Hf Hf O Hf O Hf Hf O Hf O O O O O Hf O O Hf Hf O O Hf Hf O O O O O O O O O Hf Hf O O O Hf O Hf Hf O Sc O O O Sc Pr O O O O O Pr O Pr O O Pr Pr Pr", "tags": "01010000111000011101111001001111111001100001110001010110001110011110111022211112211121111122122211112122122121122121211221212111121112221121111211111111111111111111", "positions_angstrom": [[4.026, 0.804, 6.336], [8.196, 3.214, 12.115], [7.85, 9.579, 5.49], [8.131, 6.345, 9.818], [6.425, 9.243, 6.247], [7.815, 1.216, 8.704], [9.622, 6.257, 6.165], [5.628, 2.714, 8.983], [4.655, 8.135, 11.382], [2.666, 2.087, 11.111], [2.002, 6.165, 11.878], [0.784, 2.546, 5.645], [5.471, 4.987, 5.696], [0.204, 5.222, 5.464], [9.85, 6.064, 7.784], [5.915, 8.561, 10.448], [7.17, 2.513, 9.406], [1.885, 9.893, 9.703], [6.724, 6.075, 7.757], [7.189, 5.317, 9.056], [10.545, 4.511, 10.06], [3.429, 4.507, 10.234], [0.252, 3.823, 11.544], [9.876, 7.841, 5.818], [8.093, 5.905, 5.655], [3.725, 9.463, 11.557], [2.8, 4.302, 5.584], [1.184, 4.244, 7.658], [8.529, 6.358, 11.35], [7.144, 2.527, 11.054], [1.656, 6.271, 9.226], [2.306, 1.95, 9.533], [7.825, 2.75, 13.578], [4.709, 4.072, 9.295], [5.847, 5.056, 9.918], [3.598, 0.368, 7.869], [8.024, 10.09, 8.613], [2.739, 5.981, 10.402], [6.865, 9.863, 12.542], [4.524, 2.376, 6.18], [1.084, 0.961, 5.948], [5.212, 10.276, 5.863], [9.383, 9.387, 6.06], [0.776, 7.239, 12.333], [10.545, 4.562, 12.955], [1.728, 3.229, 11.755], [1.238, 4.073, 6.046], [2.177, 0.593, 8.658], [4.113, 4.438, 7.837], [7.768, 7.606, 12.048], [6.049, 7.687, 5.849], [3.859, 7.112, 10.414], [2.629, 0.649, 5.467], [8.254, 9.57, 10.134], [7.242, 8.984, 11.252], [6.734, 9.429, 7.85], [9.28, 9.691, 7.665], [1.032, 0.646, 7.536], [3.224, 6.278, 14.96], [7.926, 3.866, 8.866], [1.206, 8.744, 11.971], [10.432, 10.447, 5.366], [4.257, 4.004, 6.279], [0.496, 6.968, 13.866], [8.118, 4.922, 12.059], [2.18, 9.803, 11.3], [1.954, 0.792, 11.932], [0.467, 5.274, 8.678], [9.071, 9.22, 15.946], [10.054, 6.82, 11.377], [8.095, 8.808, 17.196], [6.55, 6.152, 6.162], [6.113, 10.297, 23.484], [8.579, 8.878, 22.142], [3.563, 10.42, 23.598], [1.917, 3.322, 20.052], [5.474, 7.3, 19.414], [0.587, 1.502, 21.471], [4.767, 5.427, 19.482], [0.586, 10.448, 23.641], [10.415, 1.874, 23.288], [3.065, 1.522, 17.451], [0.896, 8.68, 21.647], [8.99, 3.522, 16.015], [10.182, 5.211, 23.155], [5.124, 7.676, 12.832], [6.964, 1.757, 17.565], [4.58, 3.333, 19.778], [1.072, 1.97, 15.624], [0.852, 5.36, 21.473], [3.674, 7.078, 23.525], [8.603, 5.026, 21.971], [6.502, 2.244, 19.461], [1.178, 3.537, 23.434], [9.048, 6.904, 23.616], [7.334, 10.482, 21.915], [4.168, 2.157, 11.535], [5.876, 9.326, 18.172], [5.972, 5.55, 21.417], [6.558, 8.334, 14.197], [6.143, 1.822, 21.679], [1.228, 5.18, 19.344], [4.818, 8.76, 23.036], [2.508, 3.533, 21.909], [4.426, 9.208, 19.478], [3.331, 8.787, 21.622], [2.219, 10.484, 21.991], [10.006, 4.486, 18.558], [4.87, 1.574, 23.288], [9.661, 1.272, 19.88], [2.878, 6.437, 19.614], [10.24, 8.553, 23.193], [0.988, 6.963, 23.497], [5.834, 9.095, 21.295], [3.408, 5.325, 21.681], [10.03, 9.895, 19.152], [6.396, 2.264, 24.296], [6.296, 7.528, 17.476], [3.191, 9.042, 17.802], [9.265, 3.483, 23.997], [7.544, 6.852, 22.098], [8.331, 5.06, 19.43], [8.654, 1.394, 22.567], [8.08, 6.426, 17.882], [4.937, 5.461, 23.19], [10.883, 3.483, 16.801], [8.517, 6.998, 20.273], [4.828, 5.888, 17.436], [7.75, 0.55, 20.026], [4.094, 3.538, 23.359], [2.471, 10.562, 19.95], [11.014, 6.963, 18.667], [6.819, 6.303, 14.75], [6.166, 7.29, 23.472], [3.348, 1.669, 21.767], [2.301, 6.988, 21.927], [7.738, 1.887, 15.709], [10.626, 1.929, 18.306], [6.626, 4.816, 23.976], [2.06, 4.552, 17.687], [3.233, 1.849, 19.326], [3.756, 0.659, 14.466], [9.402, 8.045, 18.62], [7.455, 3.331, 23.057], [5.86, 2.588, 15.28], [1.896, 5.21, 14.041], [9.29, 10.823, 15.907], [10.47, 8.569, 16.598], [6.748, 10.594, 14.964], [2.345, 1.896, 14.122], [9.12, 5.62, 14.653], [9.605, 2.679, 11.517], [6.58, 4.359, 18.934], [4.954, 0.762, 19.381], [8.578, 8.346, 14.677], [5.444, 8.355, 15.809], [2.37, 6.975, 16.937], [8.417, 2.975, 20.106], [5.024, 4.846, 15.308], [0.664, 5.118, 15.662], [3.165, 3.65, 14.221], [1.126, 10.597, 17.281], [4.962, 10.79, 16.551], [5.657, 1.368, 13.174]]}, "notes_on_the_results": {"known_limit": "Where our DFT code holds a lanthanide's 4f shell in the core, it uses pslibrary's PAW files with an added f projector. That projector was set by agreement with VASP, so a repeat in VASP isn't wholly independent. "}, "run_times": ["melt and quench of 2 cells with the learned potential PET-MAD, 64 runs (164 atoms): 2,229 to 6,141 s each on 4 vCPUs (AMD EPYC, Intel Xeon).", "r²SCAN relaxation in our DFT code, 128 runs (164 atoms): 141 to 1,591 s each on 16 vCPUs (AMD EPYC, Intel Xeon).", "HSE06 single point in our DFT code, 4 runs (164 atoms): 401 to 1,098 s each on 16 vCPUs (AMD EPYC, Intel Xeon)."]}